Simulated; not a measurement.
{"formula": "Ca2Pd7GaP3", "space_group": "I-4m2", "property": "relaxed structure and formation energy", "method": {"name": "r²SCAN", "program": "dft", "known_error": "On compounds other than oxides and halides in our tests, it missed measured formation enthalpies by 0.06 eV per atom and volumes by 1.6% on average. Its competing phases and elements may have used any of our builds. Put on one zero, their energies agreed within 0.13 meV per atom in nine of ten, but about one magnetic run in fifty ended in another state."}, "notes": ["A learned potential took the relaxation's first steps, and DFT finished it. No distortion of lower symmetry was looked for, except any that an order of spins or orbitals brings, so the crystal may be unstable against one.", "The hull is built from a list of measured and predicted phases of these elements, in the same method. Most of those were relaxed by a learned potential and then loosely by DFT, which in a few left the potential's cell as it was.", "In our tests the cohesive energies of 22 transition metals missed by 0.4 eV per atom on average, and a compound carries its elements' errors in proportion.", "The states at the Fermi level are averaged over about 0.1 eV.", "A label such as Pd1 counts that element's sites, in the structure's order.", "Our list of phases has no other structure of this formula, so none was compared."], "values": {"formation_energy_eV_per_atom": -0.862, "energy_above_hull_meV_per_atom": 0, "cohesive_energy_eV_per_atom": 4.39, "band_gap_eV": 0.0, "states_at_fermi_level_per_eV_per_atom": 0.41, "unenhanced_sommerfeld_coefficient_mJ_per_K2_per_mol_of_atoms": 0.98, "density_g_per_cm3": 7.52, "volume_Å3_per_atom": 16.77, "magnetic_order": "none", "dimensions_of_bonding": 3, "is_polar": false, "nearest_neighbours_Å": {"Pd–P": 2.31, "Pd–Ga": 2.73, "Pd–Pd": 2.73, "Ca–P": 3.04}, "neighbours": {"Ca": "6 P (2 at 3.04 and 4 at 3.11 Å) and 8 Pd (4 at 3.13, 2 at 3.16 and 2 at 3.19 Å) [CaP₆ trigonal prism]", "Pd1": "8 Pd (4 at 2.73 and 4 at 2.76 Å) and 4 Ga at 2.89 Å", "Pd2": "3 P (2 at 2.31 and 1 at 2.33 Å) [PdP₃ trigonal plane]", "Pd3 and Pd4": "2 P at 2.40 to 2.43 Å (115 to 117° apart), 6 Pd at 2.73 to 2.89 Å and 2 Ga at 2.73 to 2.76 Å", "Ga": "12 Pd (4 at 2.73, 4 at 2.76 and 4 at 2.89 Å) [cuboctahedron]", "P1": "4 Pd at 2.31 Å and 4 Ca at 3.04 Å [distorted PPd₄Ca₄ triangular dodecahedron]", "P2": "5 Pd (1 at 2.33, 2 at 2.40 and 2 at 2.43 Å) and 4 Ca at 3.11 Å"}, "lowest_mixture_of_other_formulas": [{"formula": "Ca2Pd4P3", "space_group": "I-4m2", "share_of_atoms": 0.462, "formation_energy_eV_per_atom": -0.978, "structure_is_by_analogy": true}, {"formula": "Pd2Ga", "space_group": "Pnma", "share_of_atoms": 0.231, "formation_energy_eV_per_atom": -0.645, "structure_is_from": "the Materials Project"}, {"formula": "CaPd4P2", "space_group": "Pnma", "share_of_atoms": 0.179, "formation_energy_eV_per_atom": -0.822, "structure_is_by_analogy": true}, {"formula": "CaPd3P", "space_group": "Aea2", "share_of_atoms": 0.128, "formation_energy_eV_per_atom": -0.852, "structure_is_from": "OQMD"}], "energy_above_that_mixture_meV_per_atom": -5}, "structure": {"cell": {"a": 4.093, "c": 26.022}, "sites": [["Ca", "4e", 0, 0, 0.3363], ["Pd", "2a", 0, 0, 0], ["Pd", "4e", 0, 0, 0.2092], ["Pd", "4f", 0, 0.5, 0.0697], ["Pd", "4f", 0, 0.5, 0.5714], ["Ga", "2b", 0, 0, 0.5], ["P", "2c", 0, 0.5, 0.25], ["P", "4e", 0, 0, 0.1198]], "relaxed_in": "r²SCAN", "before_relaxation": {"source": "a calculated one, made by putting other elements into a structure from the Materials Project or the Crystallography Open Database and relaxing it with the learned potential PET-OMat", "space_group": "I-4m2", "cell": {"a": 4.1, "c": 26.505}, "sites": [["Ca", "4e", 0, 0, 0.3347], ["Pd", "2a", 0, 0, 0], ["Pd", "4e", 0, 0, 0.2086], ["Pd", "4f", 0, 0.5, 0.0713], ["Pd", "4f", 0, 0.5, 0.5724], ["Ga", "2b", 0, 0, 0.5], ["P", "2c", 0, 0.5, 0.25], ["P", "4e", 0, 0, 0.1195]]}}, "notes_on_the_results": {"notes": ["Through its 6 P, Ca shares faces with 2 Ca, edges with 2 Ca and 9 Pd, and corners with 8 Ca (Ca–P–Ca 123 to 137°) and 10 Pd. Through its 3 P, Pd2 shares edges with 5 Ca, and corners with 2 Ca and 10 Pd (Pd–P–Pd 102 to 125°). Through their 2 P, Pd3 and Pd4 each share edges with 2 Ca, and corners with 4 Ca and 8 Pd (Pd–P–Pd 74 to 122°). That count leaves out Ga.", "The formation energy is relative to fcc Ca, fcc Pd (ferromagnetic in r²SCAN, unlike the real metal; the moments lower that metal by about 10 meV per Pd atom), α-Ga and black P (measured enthalpies usually start from red P or else from white P, which lies higher).", "No lower state came from starting with parallel spins."]}, "run_times": {"relaxation_and_ground_state": ["The learned potential PET-MAD, first guess at the structure, which DFT may not use (13 atoms): 13 s on 4 vCPUs (AMD EPYC).", "r²SCAN single point, 5 runs (13 atoms): from 18 s (144 k-points, light settings) to 50 s (400 k-points) on 4 vCPUs, summing to 2.6 min.", "r²SCAN relaxation (13 atoms, 243 k-points, 5 steps): 13 s on 16 vCPUs (AMD EPYC).", "r²SCAN single point with band energies (13 atoms, 200 k-points, bands at 106 k-points): 16 s on 16 vCPUs (AMD EPYC).", "Together these used 19 vCPU-minutes."]}}